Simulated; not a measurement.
{"material": "Fd-3m LaNi₂(100) on Cmcm BaPd(010)", "family": "joints between two conductors", "design": {"substrate": "BaPd", "film": "LaNi2", "fit": 1}, "method": "One abrupt interface between two stoichiometric slabs in vacuum, at 0 K, with the film strained to the substrate. Indices are on the axes of each space group's standard setting. Each crystal was relaxed beforehand in r²SCAN+rVV10 in VASP. The learned potential PET-MAD ranked its faces and endings, and with D3 chose the arrangement, and but for magnetic metals and some other magnets set the film's thinning and inner displacements and each slab's far face, which DFT holds as they are. r²SCAN+rVV10 in our DFT code (PAW, 480 eV, dipole correction) relaxed up to 6 Å on each side of the interface, and the same atoms of each slab alone, for up to three pairs of endings. The values are those of the pair with the highest work of separation less the cost of its two cuts, which is the potential's less what the bare slabs gain in DFT.", "check_against_measurements": {"summary": "The works were compared with published values for 30 pairs. The 6 pairs of solid elements, whose values rest on estimated surface energies, were 0.27 J/m² off (root mean square), but the 24 of a metal on a carbide, nitride or boride, mostly measured as liquid drops and then raised by 28% (the median by which the solid metals' calculated surface energies exceed their liquids' measured surface tensions), were 1.3 J/m² too high on average, and their differences hardly beat predicting none (1.15 against 1.26 J/m²). The work functions of 41 faces, nearly all of elements, were 0.31 eV off, and 0.11 eV too low on average. Works between other compounds, and the distance, are unchecked. About a fifth of the library was added after this comparison: most of its magnets, ordered alloys and semimetals, every crystal of over 24 atoms, and those with Pr, Nd or a noble gas.", "properties": {"work of separation": {"bar": "missed, with an error in a change of 1.18 J/m², against a bar of 0.45 and 1.44 for predicting no change", "least_change_taken_as_resolved": "1.45 J/m²"}, "contact potential": {"bar": "missed, with an error in a change of 0.41 eV, against a bar of 0.30 and 0.82 for predicting no change", "least_change_taken_as_resolved": "0.45 eV"}}}, "warnings": ["Nothing tests how far the two crystals would react in time, or whether this interface could be grown. Other faces, endings or oxygen contents can give very different values."], "caution": "Some of these results are doubtful; see the notes after them.", "substrate": {"formula": "BaPd", "space_group": "Cmcm", "lattice_lengths_A": [4.395, 11.812, 4.611], "face": "(010)", "cells_in_the_ending": 1, "outer_planes_before_relaxing": "Ba, Pd at 0.8 Å, Pd at 2.5 Å", "on_the_relaxed_bare_face": "each element's outermost atom lies at a depth of 0.0 Å for Ba and 1.0 Å for Pd", "bare_work_function_eV": 2.16}, "film": {"formula": "LaNi2", "space_group": "Fd-3m", "lattice_lengths_A": [7.277, 7.277, 7.277], "face": "(100)", "cells_in_the_ending": 1, "outer_planes_before_relaxing": "Ni₂, La at 0.9 Å, Ni₂ at 1.8 Å, La at 2.7 Å", "on_the_relaxed_bare_face": "each element's outermost atom lies at a depth of 0.0 Å for La and 0.1 Å for Ni", "note": "The lattice lengths are the unstrained crystal's, and the bare levels the strained film's.", "bare_work_function_eV": 3.39}, "fit": "4 cells of LaNi₂(100) on 5 of BaPd(010), with [01-1] along [201], in 101.3 Å² and 124 atoms; the film is strained by +0.2% and −4.5% in the plane and +3.2% along its normal", "values": {"work_of_separation_J_per_m2": 1.2, "shortest_distance_across_A": 2.48, "contact_potential_eV": 1.22}, "standard_errors": {}, "definitions": {"work_of_separation_J_per_m2": "The energy to part the interface into two relaxed slabs, with the film still strained.", "shortest_distance_across_A": "The shortest distance between an atom of the substrate and one of the film.", "contact_potential_eV": "The film's work function less the substrate's, on the bare faces that join."}, "search": ["the learned potential PET-MAD, with D3's dispersion, relaxed 30 placings of 3 pairs of endings, and has a work of separation of 1.42 J/m² for this one", "BaPd ends, before relaxing and in one cell of its face, in Ba, Pd at 0.8 Å, Pd at 2.5 Å", "LaNi₂ ends, before relaxing and in one cell of its face, in Ni₂, La at 0.9 Å, Ni₂ at 1.8 Å, La at 2.7 Å"], "other_endings": ["in the same DFT with LaNi₂ ending in La, Ni₂ at 0.9 Å, La at 1.8 Å, Ni₂ at 2.7 Å, which ranks 0.09 J/m² behind: contact potential +0.54 eV and work of separation 1.00 J/m², with a bare work function of 2.70 eV for LaNi₂ and La–Pd nearest across (its joined cell's furthest atom, of La, moved 3.52 Å; less sure, for a rearranged joined cell, a rearranged bare slab and the start of a reaction or of mixing)", "in the same DFT with LaNi₂ ending in La, Ni at 0.9 Å, Ni₂ at 2.7 Å (the cut goes through a plane of Ni₂, and leaves it partly filled, with Ni), which ranks 0.11 J/m² behind: contact potential +0.82 eV and work of separation 1.13 J/m², with a bare work function of 2.99 eV for LaNi₂ and Ni–Pd nearest across (its joined cell's furthest atom, of La, moved 3.22 Å; less sure, for a rearranged joined cell and a rearranged bare slab)"], "bonding": "shortest distance across 2.48 Å (Ni–Pd, the film's atom first); contacts within 1.17 times their covalent radii and 0.7 Å of both atoms' shortest: Ni–Pd 4.9 per nm² at 2.48–2.90 Å, La–Pd 3.9 per nm² at 2.71–3.40 Å, Ni–Ba 8.9 per nm² at 2.75–3.64 Å, La–Ba 2.0 per nm² at 3.25–3.66 Å", "structure": {"cell_A": [[-8.789, 4.611, 0.0], [-4.395, -9.222, 0.0], [0.0, 0.0, 38.4]], "symbols": "Ba Pd Pd Ba Ba Pd Pd Ba Ba Pd Pd Ba Ba Pd Pd Ba Ba Pd Pd Ba Ba Pd Pd Ba Ba Pd Pd Ba Ba Pd Pd Ba Ba Pd Pd Ba Ba Pd Pd Ba La Ni Ni La Ni Ni La Ni Ni La Ni Ni La Ni Ni La Ni Ni La Ni Ni La Ni Ni La Ni Ni La Ni Ni La Ni Ni La Ni Ni La Ni Ni La Ni Ni La Ni Ni La Ni Ni La Ni Ni La Ni Ni La Ni Ni La Ni Ni La Ni Ni La Ni Ni La Ni Ni La Ni Ni La Ni Ni La Ni Ni La Ni Ni La Ni Ni", "substrate_atoms": 40, "positions_from_the_learned_potential_A": [[-6.59, -3.45, 7.58], [-8.79, -1.14, 8.56], [-8.79, -3.45, 10.06], [-6.59, -1.15, 10.9], [-8.64, -3.5, 13.4], [-6.59, -1.3, 14.13], [-7.24, -3.18, 16.28], [-4.78, -0.71, 16.74], [-6.59, 1.16, 7.58], [-8.79, 3.47, 8.56], [-8.79, 1.16, 10.06], [-10.99, -5.76, 10.9], [-9.1, 1.3, 13.25], [-11.02, -5.51, 14.04], [-6.69, 1.22, 15.03], [-8.93, -6.18, 16.34], [-2.2, -3.45, 7.58], [-4.4, -1.14, 8.56], [-4.39, -3.45, 10.06], [-2.2, -1.15, 10.9], [-4.38, -3.59, 13.99], [-2.23, -1.02, 14.64], [-2.73, -2.92, 16.62], [-8.59, 3.36, 16.65], [-6.59, -8.06, 7.58], [-8.79, -5.75, 8.56], [-4.39, 1.16, 10.06], [-6.59, -5.76, 10.9], [-4.16, 1.04, 13.31], [-6.44, -5.75, 14.79], [-6.17, -8.02, 16.5], [-3.34, -6.36, 17.34], [-10.99, -3.45, 7.58], [-4.4, -5.75, 8.56], [-4.39, -8.06, 10.06], [-10.99, -1.15, 10.9], [-4.42, -7.98, 13.64], [-10.92, -1.41, 14.14], [-10.38, -3.58, 16.05], [-8.92, -0.53, 16.3], [-12.24, -4.49, 30.82], [-3.48, -0.44, 29.68], [-1.25, -1.62, 29.69], [-5.66, -7.95, 28.86], [-11.72, -3.37, 27.95], [-8.39, 3.61, 27.95], [-2.36, -1.03, 26.99], [-4.57, -8.52, 26.07], [-6.76, -7.37, 26.07], [-8.96, 2.42, 25.12], [-1.81, 0.12, 24.2], [-5.11, -6.79, 24.19], [-12.38, -4.47, 23.25], [-3.42, -0.49, 22.28], [-1.31, -1.59, 22.3], [-5.53, -7.55, 21.1], [-11.7, -3.26, 20.52], [-8.43, 3.59, 20.5], [-2.32, -1.09, 19.39], [-4.71, -8.49, 18.78], [-6.99, -7.4, 18.77], [-7.85, -6.79, 30.82], [-7.87, 1.87, 29.68], [-5.65, 0.69, 29.69], [-10.06, -5.65, 28.86], [-7.33, -5.68, 27.95], [-4.0, 1.31, 27.95], [-6.76, 1.27, 26.99], [-8.96, -6.22, 26.07], [-11.16, -5.07, 26.07], [-4.56, 0.12, 25.12], [-6.21, 2.43, 24.2], [-9.51, -4.49, 24.19], [-7.85, -6.87, 23.24], [-7.82, 1.87, 22.33], [-5.68, 0.67, 22.32], [-10.1, -5.55, 21.43], [-7.36, -5.54, 20.6], [-4.06, 1.18, 20.56], [-6.75, 1.28, 19.32], [-9.06, -6.2, 19.05], [-11.22, -4.91, 18.78], [-10.04, 0.12, 30.82], [-5.68, -5.05, 29.68], [-3.45, -6.23, 29.69], [-3.46, -3.34, 28.86], [-9.53, 1.24, 27.95], [-10.59, -1.0, 27.95], [-4.56, -5.64, 26.99], [-2.37, -3.91, 26.07], [-4.56, -2.76, 26.07], [-11.16, -2.19, 25.12], [-4.01, -4.49, 24.2], [-2.92, -2.18, 24.19], [-10.09, 0.2, 23.23], [-5.71, -5.06, 22.45], [-3.43, -6.25, 22.45], [-3.65, -3.9, 21.0], [-9.44, 1.33, 20.59], [-10.55, -1.13, 20.56], [-6.12, -4.89, 18.09], [-2.09, -3.96, 18.78], [-4.45, -2.87, 18.71], [-5.65, -2.18, 30.82], [-10.07, -2.74, 29.68], [-7.85, -3.92, 29.69], [-7.86, -1.03, 28.86], [-5.13, -1.06, 27.95], [-6.19, -3.3, 27.95], [-8.96, -3.34, 26.99], [-6.77, -1.6, 26.07], [-8.96, -0.45, 26.07], [-6.76, -4.49, 25.12], [-8.41, -2.18, 24.2], [-7.31, 0.12, 24.19], [-5.48, -2.23, 23.22], [-10.04, -2.77, 22.36], [-7.88, -3.89, 22.38], [-7.79, -1.1, 21.45], [-5.07, -1.08, 20.46], [-6.27, -3.38, 20.55], [-9.12, -3.25, 19.04], [-6.71, -1.83, 18.74], [-8.78, -0.44, 19.06]], "relaxed_positions_A": [[-6.59, -3.45, 7.58], [-8.79, -1.14, 8.56], [-8.79, -3.45, 10.06], [-6.59, -1.15, 10.9], [-8.65, -3.49, 13.37], [-6.6, -1.31, 14.16], [-7.29, -3.17, 16.31], [-4.77, -0.68, 16.79], [-6.59, 1.16, 7.58], [-8.79, 3.47, 8.56], [-8.79, 1.16, 10.06], [-10.99, -5.76, 10.9], [-9.01, 1.31, 13.22], [-10.99, -5.53, 14.04], [-6.68, 1.22, 15.1], [-8.92, -6.16, 16.36], [-2.2, -3.45, 7.58], [-4.4, -1.14, 8.56], [-4.39, -3.45, 10.06], [-2.2, -1.15, 10.9], [-4.37, -3.57, 14.0], [-2.21, -1.03, 14.7], [-2.78, -2.91, 16.72], [-8.56, 3.36, 16.67], [-6.59, -8.06, 7.58], [-8.79, -5.75, 8.56], [-4.39, 1.16, 10.06], [-6.59, -5.76, 10.9], [-4.22, 1.03, 13.31], [-6.37, -5.79, 14.86], [-6.16, -8.04, 16.57], [-3.4, -6.39, 17.28], [-10.99, -3.45, 7.58], [-4.4, -5.75, 8.56], [-4.39, -8.06, 10.06], [-10.99, -1.15, 10.9], [-4.38, -7.98, 13.61], [-10.91, -1.35, 14.12], [-10.33, -3.51, 15.99], [-8.97, -0.49, 16.33], [-12.25, -4.5, 30.89], [-3.49, -0.46, 29.75], [-1.26, -1.64, 29.76], [-5.67, -7.97, 28.93], [-11.73, -3.39, 28.03], [-8.4, 3.6, 28.02], [-2.37, -1.05, 27.06], [-4.58, -8.54, 26.14], [-6.77, -7.39, 26.14], [-8.97, 2.41, 25.2], [-1.82, 0.1, 24.27], [-5.12, -6.81, 24.27], [-12.4, -4.49, 23.31], [-3.42, -0.49, 22.36], [-1.31, -1.62, 22.38], [-5.53, -7.56, 21.15], [-11.72, -3.26, 20.57], [-8.43, 3.57, 20.58], [-2.29, -1.11, 19.45], [-4.71, -8.52, 18.85], [-6.96, -7.37, 18.84], [-7.85, -6.81, 30.89], [-7.88, 1.85, 29.75], [-5.66, 0.67, 29.76], [-10.06, -5.66, 28.93], [-7.34, -5.69, 28.03], [-4.0, 1.29, 28.02], [-6.77, 1.26, 27.06], [-8.97, -6.23, 26.14], [-11.16, -5.08, 26.14], [-4.57, 0.1, 25.2], [-6.22, 2.41, 24.27], [-9.51, -4.5, 24.27], [-7.85, -6.89, 23.31], [-7.84, 1.84, 22.41], [-5.68, 0.66, 22.4], [-10.1, -5.56, 21.49], [-7.37, -5.54, 20.64], [-4.04, 1.18, 20.62], [-6.74, 1.24, 19.42], [-9.07, -6.21, 19.1], [-11.23, -4.95, 18.87], [-10.05, 0.11, 30.89], [-5.68, -5.07, 29.75], [-3.46, -6.25, 29.76], [-3.47, -3.36, 28.93], [-9.53, 1.22, 28.03], [-10.6, -1.01, 28.02], [-4.57, -5.66, 27.06], [-2.38, -3.93, 26.14], [-4.57, -2.78, 26.14], [-11.16, -2.2, 25.2], [-4.02, -4.51, 24.27], [-2.92, -2.2, 24.27], [-10.07, 0.17, 23.3], [-5.71, -5.07, 22.51], [-3.44, -6.25, 22.51], [-3.62, -3.8, 21.14], [-9.47, 1.3, 20.65], [-10.61, -1.13, 20.61], [-6.12, -4.82, 18.11], [-2.2, -3.99, 18.88], [-4.47, -2.85, 18.81], [-5.66, -2.2, 30.89], [-10.08, -2.76, 29.75], [-7.85, -3.94, 29.76], [-7.87, -1.05, 28.93], [-5.14, -1.08, 28.03], [-6.2, -3.32, 28.02], [-8.96, -3.35, 27.06], [-6.77, -1.62, 26.14], [-8.97, -0.47, 26.14], [-6.77, -4.51, 25.2], [-8.41, -2.2, 24.27], [-7.32, 0.11, 24.27], [-5.51, -2.22, 23.32], [-10.07, -2.79, 22.43], [-7.88, -3.91, 22.44], [-7.82, -1.15, 21.49], [-5.08, -1.09, 20.54], [-6.29, -3.39, 20.6], [-9.18, -3.25, 19.04], [-6.74, -1.81, 18.81], [-8.84, -0.44, 19.1]], "largest_force_eV_per_A": 0.029}, "notes_on_the_results": {"warnings": ["The joined cell has rearranged, moving an atom of Ba in BaPd by 1.3 Å and an atom of La in LaNi₂ by 2.3 Å, and another search could end elsewhere.", "The crystals have begun to react or mix, and the values include that. These atoms have lost at least half of their shortest bonds to their own crystal, and are bonded to the other: 1 Pd of BaPd (from Pd to Ni).", "In the joined cell, through much of the slab of BaPd, some distances between neighbours have changed by about 0.4 Å beyond any strain, so it may no longer have the structure that is named."]}, "run_times": ["structure search with the learned potential PET-MAD and D3 (124 atoms): 284 s on 16 vCPUs (Intel Xeon).", "r²SCAN+rVV10 relaxation of a slab in our DFT code, 6 runs (84 to 124 atoms): 112 to 903 s each on 16 vCPUs (Intel Xeon).", "r²SCAN+rVV10 single point of a slab in our DFT code, 5 runs (84 to 124 atoms): 87 to 1,819 s each on 16 vCPUs (AMD EPYC, Intel Xeon).", "r²SCAN+rVV10 relaxation of a slab in our DFT code (40 atoms): 67 s on 16 vCPUs (Intel Xeon).", "r²SCAN+rVV10 single point of a slab in our DFT code (40 atoms): 228 s on 16 vCPUs (Intel Xeon).", "r²SCAN+rVV10 single point of a slab in our DFT code (124 atoms): 1,144 s on 60 vCPUs (Intel Xeon).", "a step, with no result as it stopped with an error, 2 runs: 701 to 762 s each on 16 vCPUs (Intel Xeon)."]}